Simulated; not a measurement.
{"formula": "LaMg3In2", "space_group": "Immm", "property": "optical response and colour of a metal", "method": {"name": "r²SCAN", "program": "dft", "known_error": "In our tests on 21 metals, its reflectance near 633 nm missed the measured one by 4 percentage points in the median, but by 19 to 28 in copper, TiN and AuAl₂, and in an earlier test by 38 in VN."}, "notes": ["The spectrum is that of independent particles, without local fields or spin–orbit coupling. The free electrons' damping isn't calculated, but taken as 0.1 eV. The transitions between bands are smeared by 0.1 eV, and their lifetimes, which would smooth peaks and dips, are left out.", "A reflectance is a flat surface's at normal incidence, and the colour is that of its mirror reflection in daylight. They and ε are means over polarisations. The film is free-standing and has that mean ε, and the sunlight is AM1.5G. The sphere is far smaller than the wavelength, and a value for a range is a mean over photon energy.", "r²SCAN misplaces the f levels of La, so the transitions from or to them are unreliable.", "The lowest plasmon is taken as the first energy at which ε₁ rises through zero with an ε₂ under 2, or under 5 if that zero is sharp. The strongest peak of energy loss can lie far higher. Over 8 eV ε₁ often grazes zero, so the plasmon can be many eV wide, and another zero could have counted. Its energy hasn't been tested against measurement."], "values": {"unscreened_plasma_energy_of_free_electrons_eV": 2.26, "least_unscreened_plasma_energy_over_polarisations_eV": 2.1, "polarisation_of_plasmon_and_onset": "along b", "lowest_plasmon_eV": 11.44, "interband_onset_eV": null, "reflectance_percent": {"450 nm": 60, "550 nm": 67, "633 nm": 64, "650 nm": 63}, "permittivity_at_633_nm": {"ε1": -5.2, "ε2": 32}, "interband_ε2": {"0.5 eV": 39, "0.75 eV": 36, "1 eV": 37, "1.25 eV": 36, "1.5 eV": 38, "2 eV": 31, "3 eV": 12, "5 eV": 4.2}, "plasmonic_quality_−ε1/ε2_at_633_nm": 0.16, "colour_CIELAB": {"L*": 85, "a*": -3, "b*": 4, "C*": 5}, "sunlight_absorbed_by_an_opaque_piece_percent": 38, "daylight_through_a_10_nm_film_percent": 17, "width_of_hyperbolic_range_eV": 0.0, "absorption_of_a_small_sphere_in_water_um2_per_um3": {"400 to 700 nm": 14, "700 to 1350 nm": 3.4}, "mean_interband_ε2_from_800_to_2500_nm": 37}, "structure": {"cell": {"a": 4.828, "b": 8.718, "c": 15.014}, "sites": [["La", "4i", 0, 0, 0.1314], ["Mg", "4g", 0, 0.3354, 0], ["Mg", "8l", 0, 0.1963, 0.33], ["In", "4h", 0, 0.3403, 0.5], ["In", "4j", 0.5, 0, 0.3044]], "relaxed_in": "r²SCAN", "starting_structure": "a calculated one from the Alexandria database"}, "ground_state": {"method": "r²SCAN", "program": "dft", "energy_above_hull_meV_per_atom": 42, "magnetic_order": "none"}, "notes_on_the_results": {"notes": ["The free electrons' plasma energy is 2.26 eV (2.1 along a, 2.3 along b and 2.3 along c). The plasmon is given for light polarised along b, where the crystal conducts best. That polarisation's ε₁ first rises through zero at 0.34 eV, but with an ε₂ of 58 that is too damped to count as a plasmon. The lowest zero that is sharp, or has little loss, is the plasmon at 11.44 eV.", "For light polarised along b, the ε₂ of the transitions between bands is already over 1 at 0.3 eV, the lowest energy that is looked at, so no onset is given. A clear window, in which it stays under 1 just above the plasmon, is looked for only where the plasmon lies under 5 eV.", "At 633 nm, by axis, ε is −5.3 + 30i along a, −11 + 33i along b and 1.1 + 32i along c. Depending on the polarisation, it reflects 63% along a, 68% along b and 60% along c, a contrast of 8 points.", "The absorption of a small sphere of it in water has no strong, clear peak between 0.5 and 5 eV, but rises to 110 μm² per μm³ by 5 eV. The sphere's plasmon needs ε₁ near −3.5 and a small ε₂.", "From 1.71 eV to 2.00 eV, ε₁ is negative for one polarisation and positive for another. But to count as hyperbolic it has to be larger in size than ε₂ in both, and no such range is 0.05 eV wide. Within that stretch it comes nearest at 1.84 eV, where ε is −1.9 + 33i along a, −8.0 + 38i along b and 2.4 + 31i along c.", "The remaining notes are on the crystal's structure and ground state.", "Another structure of this formula, one from Alexandria in space group C2/m, lies 15 meV per atom below the crystal."]}, "run_times": {"this_property": ["r²SCAN single point with independent-particle optics (12 atoms, 225 k-points, 179 bands, k·p interpolation between the k-points): 4.5 min on 4 vCPUs (Intel Xeon)."]}}